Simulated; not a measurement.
{"title": "On bare bixbyite In₂O₃(111), one In atom takes 3 Cl and then 1 NMe₃", "sort": "ligand addition", "process": "A model of a step in thermal atomic layer etching. Materials and reagents are varied systematically, so this pair needn't be a known or workable etch.", "surface": "bare bixbyite In₂O₃(111). The reacting atom is one of the top In atoms, chosen for its low coordination. It starts with 5 O as neighbours.", "notation": "Each energy is that of its equation's right side less the left, so it's negative where energy is released. What isn't in square brackets is a gas. NMe₃ is trimethylamine.", "series": [{"series": "On oxides, a metal atom takes 3 Cl and then 1 NMe₃", "what_changes": "the surface", "here": "bare bixbyite In₂O₃(111)"}, {"series": "On the (111) face of a bixbyite oxide, a metal atom takes 3 Cl and then 1 NMe₃", "what_changes": "the compound", "here": "In₂O₃"}, {"series": "On bare bixbyite In₂O₃(111), one In atom takes 3 Cl and then 1 of a neutral base", "what_changes": "the ligand", "here": "NMe₃"}, {"series": "On bare bixbyite In₂O₃(111), one In atom takes 3 Cl and then one NMe₃ after another", "what_changes": "their number", "here": 1}], "method": {"slab": "The slab was cut from the bulk crystal, with 3 trilayers, of which the lowest is held. Its back is bare and relaxed. For this record DFT relaxed all but the 40 held atoms of the slab's 120 (In₄₈O₇₂), in a periodic cell of 14.32 by 14.32 Å at 120° (1.78 nm²) that is 27.5 Å high.", "dft": "Plane-wave PAW DFT in our DFT code, with a cutoff of 570 eV (around which the plane waves fade out), the Γ point alone, Gaussian smearing of 0.02 eV and a dipole correction. Each gas is one molecule in a box, at the same cutoff. Structures were converged on r²SCAN+rVV10's own forces, to 0.03 eV/Å unless a doubt says otherwise, by our optimiser, in which a learned potential only chooses the next point. Each energy is then a single point with a search for lower electronic states, magnetic ones included. The values in HSE06-D3(BJ), rev-vdW-DF2, RPBE and ωB97M-V are such single points on r²SCAN+rVV10's structures, and not those methods' own minima or saddles. RPBE has no dispersion term, so can put a state that dispersion binds, as it does a large adsorbed molecule, far too high.", "search": "Each changed surface was searched with the potential PET-MAD-S 1.6, learned from r²SCAN without spin, with D3(BJ) added, in 480 to 864 relaxations from random starts, short hot dynamics, ligands placed anew, hops of anions and hops of protons. Only forms in which every ligand is whole and bonded to the reacting atom, and no other metal atom has moved by over 1.6 Å, were counted. Those counts include a deeper search, from new starts and with more moves of anions, for the surface with 3 Cl on its In atom and 3 H on its O atoms, the surface with 3 Cl and 1 NMe₃ on its In atom and 3 H on its O atoms and the surface without its In atom and with 3 H in its place. Some of its starts had the Cl and OH where other ligands' searches had put them. The vacancy was also searched without the limit on moves, which gained 0.1 eV at most. More starts were then made from these states' forms and their relatives' (with other ligands, or more or fewer, on this slab or a like one), and most were first relaxed and ranked with a second learned potential. Such a start led DFT to the given form of [the surface with 3 Cl on its In atom and 3 H on its O atoms]. This record's counts and times leave out that ranking, and the starts that weren't kept. Molecules' shapes and spins were searched with the learned potential OrbMol-v2. DFT relaxed the lowest one or few of each, and its own lowest is given. A lower form may exist.", "crystal": "The bulk crystal is In₂O₃ in the space group Ia-3, relaxed in r²SCAN+rVV10, with a 3×3×3 mesh of k-points."}, "known_errors": ["This sort of step hasn't been checked against measurements on surfaces.", "A search with twice the effort and another seed led DFT to a form of one of the changed surfaces over 0.1 eV lower in 11 of 46 repeated cases (by up to 1.33 eV). Those repeats were made without any deeper search. On halides, slabs with 1.5 to 2.1 times the atoms changed 12 cases' energies by 0.076 eV on average (2.1% of their mean size), and by at most 0.22. VASP, on the same structures and where it found the same total moments, changed 26 cases' energies by 0.035 eV on average (1.3% of their mean size), and by at most 0.18. A finer k-mesh changed 24 cases' energies by 0.007 eV on average (0.2% of their mean size), and by at most 0.08.", "With two or more ligands on the atom, one search alone can miss a far lower form. ", "Molecules and crystals passed our check of the changes between like cases, against measured or tabulated enthalpies, which include the vibrations that these energies lack. r²SCAN+rVV10's mean errors, with their shares of the enthalpies' mean size, were 0.17 eV (5%) for 19 sublimations of halides, 0.10 eV (9%) for 13 gaseous dimers and adducts, 0.31 eV (33%) for 9 gas reactions that each exchange two to four F for Cl (half of it from InF₃ alone) and 0.33 eV (35%) for 4 reactions that form gaseous acetylacetonates. In the first two groups its values mostly lie above the enthalpies. On r²SCAN+rVV10's structures the four shares were 4, 8, 50 and 52% in HSE06-D3(BJ); 11, 10, 39 and 46% in rev-vdW-DF2; 43, 42, 41 and 53% in RPBE; 4, 5, 35 and 24% in ωB97M-V.", "Energies are electronic ones, extrapolated to no smearing, with no zero-point, thermal or entropy terms and no spin–orbit coupling. They hold for this slab and coverage, and the slab's size wasn't varied for this case.", "These are differences between minima. No barrier was calculated, nor any decomposition of the ligands, and each gas is the one written molecule, though some would condense or form larger ones."], "values": [{"quantity": "energy to take up the last ligand", "definition": "[the surface with 3 Cl on its In atom and 3 H on its O atoms] + NMe₃ → [the surface with 3 Cl and 1 NMe₃ on its In atom and 3 H on its O atoms]", "eV": {"r²SCAN+rVV10": -0.26, "HSE06-D3(BJ)": -0.46, "rev-vdW-DF2": -0.52, "RPBE": -0.6, "ωB97M-V": -0.33}, "agreement": "The 4 methods with dispersion agree on the sign, and span 0.26 eV, or 100% of r²SCAN+rVV10's value. RPBE, without dispersion, has the same sign as r²SCAN+rVV10."}, {"quantity": "energy for the atom to leave with its ligands", "definition": "[the surface with 3 Cl and 1 NMe₃ on its In atom and 3 H on its O atoms] → [the surface without its In atom and with 3 H in its place] + InCl₃(NMe₃)", "eV": {"r²SCAN+rVV10": 2.56, "HSE06-D3(BJ)": 2.65, "rev-vdW-DF2": 2.12, "RPBE": 0.77, "ωB97M-V": 2.64}, "agreement": "The 4 methods with dispersion agree on the sign, and span 0.53 eV, or 21% of r²SCAN+rVV10's value. RPBE, without dispersion, has the same sign as r²SCAN+rVV10."}, {"quantity": "energy of the whole removal from this site", "definition": "[the starting surface] + 3 HCl + NMe₃ → [the surface without its In atom and with 3 H in its place] + InCl₃(NMe₃)", "eV": {"r²SCAN+rVV10": -2.94, "HSE06-D3(BJ)": -2.99, "rev-vdW-DF2": -2.72, "RPBE": -2.5, "ωB97M-V": -2.96}, "agreement": "The 4 methods with dispersion agree on the sign, and span 0.27 eV, or 9% of r²SCAN+rVV10's value. RPBE, without dispersion, has the same sign as r²SCAN+rVV10."}, {"quantity": "energy of the whole removal from the bulk crystal", "definition": "[one In atom's share of the bulk crystal] + 3 HCl + NMe₃ → InCl₃(NMe₃) + 1.5 H₂O", "eV": {"r²SCAN+rVV10": -1.71, "HSE06-D3(BJ)": -1.85, "rev-vdW-DF2": -1.79, "RPBE": -2.19, "ωB97M-V": -1.78}, "agreement": "The 4 methods with dispersion agree on the sign, and span 0.14 eV, or 8% of r²SCAN+rVV10's value. RPBE, without dispersion, has the same sign as r²SCAN+rVV10."}], "notes": ["In the search for the surface with 3 Cl on its In atom and 3 H on its O atoms, the learned potential met a form 0.98 eV below the given one, in which a ligand was no longer bonded to the reacting atom, and which DFT didn't calculate. That form was passed over, so the state may be metastable.", "With 3 Cl, 3 of the surface's own O have changed site. That state's energy includes this, on which the methods can differ much.", "With 3 Cl, a ligand is mainly bonded to a neighbouring In atom.", "In the search for the surface with 3 Cl and 1 NMe₃ on its In atom and 3 H on its O atoms, the learned potential met a form 1.10 eV below its own lowest, in which a ligand was no longer bonded to the reacting atom, and which DFT didn't calculate. That form was passed over, so the state may be metastable.", "With 3 Cl and 1 NMe₃, the In atom has moved 6.0 Å from its site, and is already partly removed."], "states": {"about": "All of these are r²SCAN+rVV10's, unless a key names another method. An atom's number is its place in the cell, and a bonded neighbour is any atom within about 1.3 times the sum of the covalent radii. A slab's gap and edges are those of the whole thin slab at its k-points, surface states and underside included, so they aren't the material's own. Where a molecule has no bound empty level, its LUMO is a state of its box. The dipole is the whole cell's, and is positive where its positive end is on top. Numbers differ from state to state. Positions are those of the reacting atom, its ligands and their bonded neighbours, or of the atoms around a vacancy, with the vacuum along +z.", "each": [{"state": "the starting surface", "formula": "In₄₈O₇₂", "bonded_neighbours_Å": {"In107": "O116 2.10, O78 2.13, O109 2.13, O110 2.15, O89 2.30"}, "bonds_that_tie_it_to_the_surface_Å": {"In107": [2.1, 2.13, 2.13, 2.15, 2.3]}, "bader_charges_e": {"In107": 1.91}, "gap_eV": {"r²SCAN+rVV10": 1.42, "HSE06-D3(BJ)": 2.39}, "band_edges_from_the_vacuum_eV": {"r²SCAN+rVV10": {"highest_filled": -6.51, "lowest_empty": -5.09}, "HSE06-D3(BJ)": {"highest_filled": -7.19, "lowest_empty": -4.8}}, "dipole_e_Å": 0.0, "positions_Å": "O78 5.51 3.12 10.99; O89 3.23 4.23 12.35; In107 5.17 3.21 13.09; O109 6.97 2.15 13.48; O110 5.53 5.29 13.48; O116 3.66 1.83 13.58"}, {"state": "the surface with 3 Cl on its In atom and 3 H on its O atoms", "formula": "In₄₈H₃O₇₂Cl₃", "other_starts_relaxed_by_dft_lie_higher_by_eV": [0.63, 0.97, 0.97, 1.12, 1.3, 1.31, 1.39], "bonded_neighbours_Å": {"In107": "O110 2.00, O78 2.12, O89 2.14, Cl124 2.54, Cl125 2.68", "H121": "O109 0.96", "H122": "O116 0.96", "H123": "O118 0.96"}, "bonds_that_tie_it_to_the_surface_Å": {"In107": [2.0, 2.12, 2.14]}, "ligands'_bonds_to_metal_atoms_Å": ["Cl: Cl124–In93 2.80, Cl124–In105 2.70, Cl124–In107 2.54", "Cl: Cl125–In102 2.52, Cl125–In107 2.68", "Cl: Cl126–In99 2.52, Cl126–In106 2.82, Cl126–In107 3.08"], "rise_from_its_starting_place_Å": 0.02, "bader_charges_e": {"In107": 1.84, "Cl124": -0.61, "Cl125": -0.64, "Cl126": -0.65, "sum over the ligands": -1.89}, "gap_eV": {"r²SCAN+rVV10": 1.5, "HSE06-D3(BJ)": 2.49}, "dipole_e_Å": 0.3}, {"state": "the surface with 3 Cl and 1 NMe₃ on its In atom and 3 H on its O atoms", "formula": "In₄₈C₃H₁₂NO₇₂Cl₃", "other_starts_relaxed_by_dft_lie_higher_by_eV": [0.14, 0.29, 0.4, 0.4], "bonded_neighbours_Å": {"In107": "O119 2.06, N126 2.31, Cl124 2.35, Cl125 2.39, Cl139 2.94", "H121": "O109 0.99", "H122": "O110 0.97", "H123": "O116 0.97"}, "bonds_that_tie_it_to_the_surface_Å": {"In107": [2.06]}, "ligands'_bonds_to_metal_atoms_Å": ["Cl: Cl124–In107 2.35", "Cl: Cl125–In107 2.39", "NMe₃: N126–In107 2.31", "Cl: Cl139–In94 2.84, Cl139–In105 2.74, Cl139–In107 2.94"], "rise_from_its_starting_place_Å": 2.99, "bader_charges_e": {"In107": 1.74, "Cl124": -0.61, "Cl125": -0.63, "N126": -1.09, "Cl139": -0.69, "sum over the ligands": -1.79}, "gap_eV": {"r²SCAN+rVV10": 1.47, "HSE06-D3(BJ)": 2.46}, "band_edges_from_the_vacuum_eV": {"r²SCAN+rVV10": {"highest_filled": -6.19, "lowest_empty": -4.72}, "HSE06-D3(BJ)": {"highest_filled": -6.9, "lowest_empty": -4.44}}, "dipole_e_Å": 0.32, "positions_Å": "In94 -0.28 5.98 12.73; In105 1.80 2.90 13.08; In107 0.02 2.51 16.08; O109 7.00 2.15 13.34; O110 5.49 5.58 13.58; O116 3.33 1.68 13.95; O119 -0.04 1.98 14.08; H121 6.39 2.56 12.67; H122 5.43 4.62 13.43; H123 3.36 1.64 14.91; Cl124 -1.64 3.98 16.89; Cl125 2.20 2.24 17.00; N126 -0.81 0.68 17.21; C127 -0.73 1.01 18.65; C128 -2.22 0.44 16.84; C129 -0.01 -0.53 16.94; H130 -1.33 1.90 18.85; H131 0.31 1.21 18.92; H132 -1.10 0.17 19.24; H133 -2.78 1.37 16.95; H134 -2.64 -0.33 17.49; H135 -2.24 0.09 15.81; H136 -0.08 -0.80 15.89; H137 -0.38 -1.36 17.55; H138 1.04 -0.34 17.19; Cl139 1.23 4.89 14.86"}, {"state": "NMe₃", "formula": "C₃H₉N", "bader_charges_e": {"N1": -1.03}}, {"state": "the surface without its In atom and with 3 H in its place", "formula": "In₄₇H₃O₇₂", "other_starts_relaxed_by_dft_lie_higher_by_eV": [0.07, 0.17], "bonded_neighbours_Å": {"H120": "O108 1.00", "H121": "O109 0.97", "H122": "O115 0.96", "O108": "H120 1.00, In106 2.19, In99 2.20", "O78": "In60 2.15, In55 2.18, In63 2.21", "O89": "In102 2.10, In105 2.11, In63 2.19", "O109": "H121 0.97, In104 2.14, In102 2.18", "O115": "H122 0.96, In93 2.16, In105 2.16"}, "gap_eV": {"r²SCAN+rVV10": 1.46, "HSE06-D3(BJ)": 2.44}, "dipole_e_Å": 0.03, "positions_Å": "O78 5.58 3.09 11.04; O89 3.15 4.25 12.43; O108 6.95 2.18 13.29; O109 5.50 5.57 13.58; O115 3.37 1.67 13.91; H120 6.40 2.57 12.55; H121 5.46 4.63 13.36; H122 4.22 2.13 13.91"}, {"state": "InCl₃(NMe₃)", "formula": "InC₃H₉NCl₃", "bonded_neighbours_Å": {"In1": "N5 2.27, Cl2 2.34, Cl4 2.34, Cl3 2.34"}, "bader_charges_e": {"In1": 1.66, "Cl2": -0.61, "Cl3": -0.61, "Cl4": -0.61, "N5": -1.09}, "homo_lumo_gap_eV": {"r²SCAN+rVV10": 5.35, "HSE06-D3(BJ)": 6.27}, "positions_Å": "In1 7.62 7.68 7.26; Cl2 6.48 6.63 9.01; Cl3 9.19 6.39 6.09; Cl4 6.44 9.29 6.03; N5 9.01 9.03 8.44; C6 9.84 9.80 7.49; C7 9.87 8.19 9.30; C8 8.20 9.94 9.26; H9 10.42 9.11 6.88; H10 10.52 10.46 8.04; H11 9.19 10.40 6.85; H12 10.55 8.82 9.88; H13 10.44 7.51 8.67; H14 9.24 7.61 9.97; H15 8.85 10.60 9.84; H16 7.58 9.36 9.94; H17 7.56 10.54 8.61"}, {"state": "HCl", "formula": "HCl", "bonded_neighbours_Å": {"H1": "Cl2 1.28"}, "bader_charges_e": {"H1": 0.29, "Cl2": -0.29}}, {"state": "H₂O", "formula": "H₂O", "bonded_neighbours_Å": {"H1": "O2 0.96"}, "bader_charges_e": {"H1": 0.57, "O2": -1.14}}]}, "run_times": ["r²SCAN+rVV10 relaxation in our DFT code, with the learned potential PET-MAD choosing the steps, 20 runs (120 to 139 atoms): 43 to 176 s each on 16 vCPUs (AMD EPYC, AMD EPYC 9755, Intel Xeon).", "r²SCAN+rVV10 single point in our DFT code, with a search for lower electronic states, 20 runs (120 to 139 atoms): 70 to 396 s each on 16 vCPUs (AMD EPYC, AMD EPYC 9755, Intel Xeon).", "search for low forms with the learned potential PET-MAD and D3(BJ), 22 runs (122 to 150 atoms): 722 to 8,213 s each on 16 vCPUs (AMD EPYC, Intel Xeon).", "search for low forms with the learned potential PET-MAD and D3(BJ), 2 runs (120 to 122 atoms): 1,525 to 2,192 s each on 32 vCPUs (AMD EPYC).", "rev-vdW-DF2 single point in our DFT code, with a search for lower electronic states, 5 runs (120 to 139 atoms): 56 to 156 s each on 16 vCPUs (AMD EPYC, AMD EPYC 9755, Intel Xeon).", "RPBE single point in our DFT code, with a search for lower electronic states, 5 runs (120 to 139 atoms): 35 to 114 s each on 16 vCPUs (AMD EPYC, AMD EPYC 9755, Intel Xeon).", "HSE06-D3(BJ) single point in our DFT code, with a search for lower electronic states, 3 runs (120 to 126 atoms): 15 to 19 s each on one H100.", "ωB97M-V single point in our DFT code, with a search for lower electronic states, 2 runs (120 to 122 atoms): 31 to 50 s each on one H200.", "ωB97M-V single point in our DFT code, with a search for lower electronic states, 2 runs (122 to 126 atoms): 39 s each on one H100.", "HSE06-D3(BJ) single point in our DFT code, with a search for lower electronic states (139 atoms): 483 s on 16 vCPUs (AMD EPYC).", "ωB97M-V single point in our DFT code, with a search for lower electronic states (139 atoms): 1,396 s on 16 vCPUs (AMD EPYC).", "search for a molecule's low forms with the learned potential OrbMol-v2, 4 runs (2 to 17 atoms): 8 to 39 s each on 8 vCPUs (AMD EPYC).", "r²SCAN+rVV10 relaxation of a molecule in our DFT code, with the learned potential OrbMol-v2 choosing the steps, 4 runs (2 to 17 atoms): 13 to 49 s each on 16 vCPUs (AMD EPYC, Intel Xeon).", "r²SCAN+rVV10 single point of a molecule in our DFT code, with a search for lower electronic states, 4 runs (2 to 17 atoms): 32 to 54 s each on 8 vCPUs (AMD EPYC).", "rev-vdW-DF2 single point of a molecule in our DFT code, with a search for lower electronic states, 4 runs (2 to 17 atoms): 18 to 99 s each on 8 vCPUs (AMD EPYC, Intel Xeon).", "RPBE single point of a molecule in our DFT code, with a search for lower electronic states, 4 runs (2 to 17 atoms): 9 to 22 s each on 8 vCPUs (AMD EPYC).", "HSE06-D3(BJ) single point of a molecule in our DFT code, with a search for lower electronic states, 3 runs (2 to 13 atoms): 17 to 30 s each on 8 vCPUs (AMD EPYC).", "ωB97M-V single point of a molecule in our DFT code, with a search for lower electronic states, 3 runs (2 to 13 atoms): 60 to 89 s each on 8 vCPUs (AMD EPYC).", "HSE06-D3(BJ) single point in our DFT code, with a search for lower electronic states (122 atoms): 17 s on one H200.", "HSE06-D3(BJ) single point of a molecule in our DFT code, with a search for lower electronic states (17 atoms): 75 s on 16 vCPUs (Intel Xeon).", "ωB97M-V single point of a molecule in our DFT code, with a search for lower electronic states (17 atoms): 135 s on 16 vCPUs (AMD EPYC).", "r²SCAN+rVV10 single point of the bulk crystal in our DFT code, with a search for lower electronic states (40 atoms): 20 s on 16 vCPUs (AMD EPYC).", "rev-vdW-DF2 single point of the bulk crystal in our DFT code, with a search for lower electronic states (40 atoms): 20 s on 16 vCPUs (Intel Xeon).", "RPBE single point of the bulk crystal in our DFT code, with a search for lower electronic states (40 atoms): 14 s on 16 vCPUs (Intel Xeon).", "HSE06-D3(BJ) single point of the bulk crystal in our DFT code, with a search for lower electronic states (40 atoms): 23 s on one H100.", "ωB97M-V single point of the bulk crystal in our DFT code, with a search for lower electronic states (40 atoms): 45 s on one H200."]}